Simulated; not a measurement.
{"formula": "BaP3", "space_group": "P2_1/c", "property": "orbital make-up of the electronic states", "method": {"name": "r²SCAN+rVV10, with Löwdin's projections of the states", "program": "our DFT code", "known_error": "In our tests on 61 crystals, our DFT code and VASP agreed within 0.05 eV on a centre and 1 point on a share nine times in ten, but another choice of orbitals often changes a share by 10 to 60% of itself, and typically moves a centre by 0.1 eV, or by 0.3 for an early metal's d and 0.7 for a metal's p."}, "notes": ["Our DFT code projects the states on free atoms' orbitals, made orthogonal by Löwdin's method, and our own script averages over energy, so counts and shares are approximate.", "A shell's centre is the mean energy of the middle 80% of its filled states, over all its element's atoms, and its marks are the means around their 10% and 90% points. Its count includes its share of the bonds, so a formally empty shell has one too.", "Energies are from the valence-band top, and states are counted down to −17 eV. A shell may have gaps between its marks, so its centre is a mean and needn't be a level. Weight in a distant band can pull a mark far out, and the centre too.", "The shares of the highest filled and the lowest empty state are means over any states that are degenerate with them. Those within 0.3 eV can differ, since a flatter band nearby can outweigh that state.", "The rest of the states lies in shells that aren't named, such as most elements' outer s, or in no orbital, as between the atoms. Most metals' empty p shells aren't projected on, so their neighbours' counts and shares take in part of that weight.", "The empty d shell of Ba is projected on for the shares, and not for the counts.", "The d shell of Ba is wide enough to take in part of the neighbours' states, so its weight in the filled states can be too high.", "These states are calculated without spin–orbit coupling, which would split Ba 5p.", "The remaining notes are on the crystal's structure and ground state.", "A real form can lie above another if it is made at high pressure or temperature. DFT can also misrank two forms, as r²SCAN puts rutile above anatase, and hcp Co above bcc.", "The gap in r²SCAN+rVV10 is typically 20 to 30% too narrow, by our tests."], "structure": {"cell": {"a": 6.502, "b": 7.759, "c": 8.19, "beta": 104.81}, "sites": [["Ba", "4e", 0.1894, 0.1133, 0.3027], ["P", "4e", 0.1964, 0.7281, 0.5423], ["P", "4e", 0.3098, 0.5396, 0.1865], ["P", "4e", 0.4609, 0.6311, 0.4443]], "relaxed_in": "r²SCAN+rVV10", "starting_structure": "a calculated one from the Materials Project"}, "values": {"filled_shells": {"Ba 5p": {"electrons_per_atom": 6.0, "centre_eV": -13.19, "lower_mark_eV": -13.7, "upper_mark_eV": -12.3}, "P 3p": {"electrons_per_atom": 3.8, "centre_eV": -3.37, "lower_mark_eV": -9.3, "upper_mark_eV": -0.7}}, "shares_within_0.3_eV_of_the_valence_band_top_percent": {"P 3p": 79, "Ba 5d": 13, "the rest": 8}, "shares_within_0.3_eV_of_the_conduction_band_bottom_percent": {"Ba 5d": 43, "P 3p": 35, "the rest": 22}, "shares_of_the_highest_filled_state_percent": {"P 3p": 78, "Ba 5d": 13, "the rest": 9}, "shares_of_the_lowest_empty_state_percent": {"Ba 5d": 48, "P 3p": 37, "the rest": 15}}, "ground_state": {"method": "r²SCAN+rVV10", "program": "our DFT code", "energy_above_hull_meV_per_atom": 12, "magnetic_order": "none"}, "notes_on_the_results": {"notes": ["The highest energy at which Ba 5p holds most of the states is −12.78 eV, with no empty range between that and the next filled states.", "The remaining notes are on the crystal's structure and ground state.", "The crystal lies 12 meV per atom above another structure of this formula, one from the Materials Project in space group C2/m."]}, "run_times": {"this_property": ["Our DFT code, r²SCAN+rVV10 single point with density of states, 2 runs (16 atoms, 4×4×4 k-mesh, 441-point k-mesh for the density of states): 26 s each on 16 vCPUs (AMD EPYC).", "Of these, the runs added for the analysis of the shells (methods run: r²SCAN+rVV10) used 6.9 vCPU-minutes.", "Of these, the runs added for the analysis of the band edges (methods run: r²SCAN+rVV10) used 6.9 vCPU-minutes.", "A calculation may also rest on runs that weren't added for it."]}}